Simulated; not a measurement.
{"material": "amorphous Ga₂O₃", "defect": "Ti in place of Ga", "method": "These results are calculated by density functional theory, in the hybrid HSE06 unless a key names another functional. The film is modelled by 6 periodic cells, with no surface, which were chosen from 8 for a low energy and a wide gap. First the learned potential PET-MAD-S 1.6 quenched them from the melt at about 50 K/ps, with springs to keep hot anions from pairing. r²SCAN then aged each by keeping whichever of over 100 local disturbances lowered it, and r²SCAN+rVV10 relaxed it to zero stress. Plain r²SCAN then relaxed its atoms once more. Each site is a random Ga atom of a cell. The film only relaxes about the defect, and isn't melted or annealed with it, so an impurity that was there during growth may be bonded otherwise. Our plane-wave PAW DFT code relaxed each charge at fixed volume and spin, first in r²SCAN (500 eV) from distorted starts and from the neighbouring charges' structures, and then in HSE06 (450 eV) from the best of those, at the k-point (¼, ¼, ¼), with Γ too for the band edges. Spin–orbit coupling and zero-point motion are left out. Charged cells have Kumagai and Oba's correction, and vertical levels that of Gake et al., both in our own code, with the film's dielectric constants from perturbation theory in r²SCAN, at Γ in one to three of its cells.", "known_error": "In our tests, mostly on vacancies, H and main-group guests in oxides and nitrides, a site's thermodynamic level in HSE06 moved by 0.05 eV in VASP at the same structures (root mean square), by 0.2 in a cell four times as large, and by 0.2 with 60% more starts, which moved a mean of six sites by 0.1. Most hardly moved, and a few by 1 eV or more. Those starts moved HSE06's vertical levels by 0.4 eV, and formation energies in both HSE06 and r²SCAN by 0.2, apart from two sites in Si₃N₄. Where we compared them, HSE06's gaps of such cells lay from about 1.5 eV under measured ones (SiO₂ and AlN) to about 1 over (Nb₂O₅), so whether a level near an edge is in a real film's gap isn't settled.", "check_against_measurements": "In HSE06, eleven vertical levels in amorphous oxides were 0.9 eV from measured absorption, photoemission and detrapping energies (root mean square), which misses our bar of 0.6, though an absorption also has the attraction that these leave out. The error in a change was 1.2 eV, against 2.1 for predicting none. HSE06's thermodynamic levels in two silicate glasses failed against redox potentials in melts: under 80% of pairs were in order, and changes were worse than predicting none. A melt compensates each charge and these cells don't, and the errors follow the defect's charge, by about 1 eV for each unit.", "definitions": "A level is the Fermi level at which two relaxed charges are equal in energy, whatever barrier lies between them. A vertical level keeps the atoms of its first charge, and has no attraction between electron and hole. Each method's edges are its own highest filled and lowest empty levels of the same cell with nothing added. They can be tail states, and they and the film's own traps can lie on the miscoordinated atoms that a fast quench leaves. U is the level at which a charge gains an electron less that at which it loses one. It is given only at sites where every carrier is on or beside the defect, and the spin on the Ti changes in both steps with no bond between anions made or broken, so its mean needn't be the difference of the mean levels. A carrier counts as spread if under about half of it lies in a sphere of 15 atoms' volume. So small a cell can't hold a shallow, hydrogen-like state. A state with no unpaired electron is spin-restricted. Each method has its own state of each charge, which is the lowest that it found, except that one with a spread carrier has to be 0.7 eV lower to count, and one with a carrier trapped elsewhere 0.5 eV. Charges that weren't tried can be lower, as the film itself can trap further carriers. A bond is any contact within 0.45 Å of the covalent radii's sum that no third atom bridges at over 80°. Formation energies have the Fermi level at the method's own valence edge, and exchange atoms with ω-Ti and α-Ga. They leave out what the glass itself gained, where undoing the defect shows a gain. If the Ti held all the change, its formal valence would be the charge plus 3. An atom's spin or share is that in its Voronoi cell.", "charges_tried": ["+1", "0", "−1"], "site": "3 of 6", "place_angstrom": [7.07, 9.95, 10.01], "bonds_of_the_Ga_that_was_there_in_r2scan": "O at 1.89, O at 1.90, O at 1.92, O at 1.92, O at 2.01 Å", "the_host_cells_atoms_by_number_of_bonds_in_r2scan": {"Ga": {"4": 22, "5": 18, "6": 2}, "O": {"2": 3, "3": 56, "4": 4}}, "structure_before_relaxing_made_from_the_r2scan_host": {"lattice_angstrom": [[10.806, -0.07, -0.035], [-0.07, 10.583, -0.112], [-0.035, -0.112, 10.745]], "positions_angstrom": {"Ga1": [9.25, 9.66, 7.67], "Ga2": [9.23, 6.94, 7.1], "Ga3": [9.33, 4.71, 9.43], "Ga4": [5.19, 6.93, 9.35], "Ga5": [2.98, 9.05, 2.95], "Ga6": [3.52, 6.32, 3.69], "Ga7": [4.7, 2.98, 5.58], "Ga8": [5.3, 7.41, 1.64], "Ga9": [4.58, 8.32, 5.96], "Ga10": [6.98, 2.64, 0.25], "Ga11": [6.96, 1.22, 7.16], "Ga12": [1.47, 4.55, 2.58], "Ga13": [0.19, 9.32, 2.29], "Ga14": [6.44, 6.15, 4.71], "Ga15": [2.56, 6.43, 0.53], "Ga16": [10.35, 1.29, 6.19], "Ga17": [8.07, 5.56, 0.99], "Ga18": [10.37, 1.89, 3.12], "Ga19": [6.03, 4.12, 8.46], "Ga20": [1.74, 10.31, -0.12], "Ga21": [2.32, 7.9, 8.3], "Ga22": [1.24, 3.4, 8.19], "Ga23": [3.61, 5.46, 6.91], "Ga24": [7.68, 8.98, 5.11], "Ga25": [8.5, 3.92, 6.48], "Ga26": [1.06, 5.81, 5.72], "Ga27": [9.66, 6.29, 3.71], "Ga28": [7.96, 0.65, 2.39], "Ga29": [4.7, 3.48, 2.39], "Ga30": [4.65, 10.1, 8.8], "Ga31": [5.39, 0.29, 4.36], "Ga32": [8.11, 8.37, 2.28], "Ga33": [7.47, 3.68, 3.42], "Ga34": [2.36, 1.11, 4.75], "Ga35": [1.15, 9.05, 5.66], "Ga36": [2.24, 0.47, 7.78], "Ga37": [9.81, 0.41, 0.25], "Ga38": [1.0, 3.13, 0.18], "Ga39": [4.85, 0.37, 1.41], "Ga40": [10.54, 7.56, 10.1], "Ga41": [3.93, 2.06, 10.05], "O42": [7.3, 3.02, 7.6], "O43": [4.03, 2.16, 1.29], "O44": [7.8, 7.31, 4.15], "O45": [8.97, 5.25, 7.72], "O46": [2.43, 10.4, 5.97], "O47": [5.88, 9.41, 5.22], "O48": [7.6, 4.71, 5.08], "O49": [1.52, 7.55, 6.65], "O50": [6.42, -0.01, 8.35], "O51": [4.71, 4.01, 7.12], "O52": [0.65, 1.14, 10.65], "O53": [0.64, 2.98, 2.08], "O54": [6.47, 5.82, 8.82], "O55": [2.88, 5.59, 5.24], "O56": [3.67, 0.01, 10.57], "O57": [6.49, 3.72, 1.75], "O58": [2.41, 3.07, 9.69], "O59": [0.94, 1.73, 7.51], "O60": [1.57, 7.26, 9.98], "O61": [0.52, 1.32, 4.57], "O62": [8.13, 8.39, 6.76], "O63": [10.63, 9.95, 6.46], "O64": [3.3, 4.61, 2.74], "O65": [6.13, 0.89, 2.8], "O66": [9.85, 7.72, 2.46], "O67": [3.65, 0.28, 3.68], "O68": [5.66, 8.67, 9.78], "O69": [8.1, 9.8, 3.56], "O70": [9.49, 6.14, 10.61], "O71": [8.54, 1.73, 0.84], "O72": [4.73, 9.13, 1.98], "O73": [5.32, 6.62, 6.1], "O74": [4.41, 6.54, 0.26], "O75": [7.93, 4.1, 10.45], "O76": [6.15, 0.88, 0.12], "O77": [3.61, 6.48, 8.43], "O78": [10.01, 7.96, 8.4], "O79": [10.68, 3.52, 9.43], "O80": [7.88, 9.71, 0.99], "O81": [1.64, 4.89, 7.27], "O82": [8.57, 0.55, 6.6], "O83": [5.33, 6.34, 3.2], "O84": [2.98, 2.71, 5.21], "O85": [10.66, 9.24, 0.26], "O86": [1.43, 5.0, 0.78], "O87": [1.9, 9.82, 1.63], "O88": [10.09, 0.29, 2.22], "O89": [3.86, 1.15, 8.33], "O90": [1.13, 9.03, 3.87], "O91": [0.55, 5.44, 3.86], "O92": [7.11, 7.12, 1.27], "O93": [5.56, 3.56, 4.05], "O94": [5.72, 1.45, 5.79], "O95": [3.53, 8.1, 4.49], "O96": [8.68, 5.05, 2.66], "O97": [2.68, 7.2, 2.23], "O98": [8.57, 2.17, 3.53], "O99": [9.99, 3.09, 6.06], "O100": [3.92, 8.87, 7.59], "O101": [8.78, 10.36, 9.31], "O102": [1.69, 9.66, 8.81], "O103": [5.48, 3.07, 9.85], "O104": [10.1, 6.5, 5.55], "Ti105": [7.07, 9.95, 10.01]}}, "gap_in_hse06_ev": 3.79, "gap_in_r2scan_ev": 2.62, "levels": [{"charges": "+1/0", "above_valence_edge_in_hse06_ev": 3.85, "below_conduction_edge_in_hse06_ev": -0.06, "notes_on_hse06": ["Here it lies above the conduction edge, so charge 0 is at best metastable."]}, {"charges": "0/−1", "above_valence_edge_in_hse06_ev": null, "below_conduction_edge_in_hse06_ev": null, "notes_on_hse06": ["Here there is no value, as a carrier is spread over the cell at charge −1."]}], "vertical_levels": [{"from_charge": "0", "to_charge": "+1", "above_valence_edge_in_hse06_ev": 2.64, "below_conduction_edge_in_hse06_ev": 1.15}], "states_in_hse06": [{"charge": "+1", "unpaired_electrons": 0, "lowest_of_the_charges_tried_at_fermi_levels": "throughout the gap", "formation_energy_in_r2scan_ev": -5.56, "correction_included_in_hse06_ev": 0.21, "bonds_of_the_added_Ti": "O at 1.80, O at 1.86, O at 1.87, O at 1.94, O at 2.03 Å", "unpaired_electrons_tried_in_either_method": [0], "starts": {"HSE06": 1, "r²SCAN": 6}, "largest_force_ev_per_angstrom": 0.009, "relaxed_positions_of_atoms_that_moved_over_0.15_angstrom": {"Ga24": [7.74, 9.16, 5.21], "O82": [8.46, 0.36, 6.47], "O99": [9.87, 2.98, 6.0]}}, {"charge": "0", "unpaired_electrons": 1, "carriers": "on or beside the defect", "bonds_of_the_added_Ti": "O at 1.89, O at 1.99, O at 1.99, O at 2.04, O at 2.04 Å", "atoms_with_most_spin": [{"atom": "Ti105", "spin": 0.88}], "other_minima": [{"uncorrected_energy_over_this_in_hse06_ev": 0.41, "unpaired_electrons": 1, "carriers": "some spread over the cell"}], "unpaired_electrons_tried_in_either_method": [1], "starts": {"HSE06": 2, "r²SCAN": 7}, "largest_force_ev_per_angstrom": 0.011, "relaxed_positions_of_atoms_that_moved_over_0.15_angstrom": {"Ga24": [7.77, 9.22, 5.25], "O71": [8.46, 1.62, 0.72], "O82": [8.47, 0.39, 6.45], "O99": [9.88, 2.99, 6.03]}}, {"charge": "−1", "unpaired_electrons": 2, "carriers": "some spread over the cell", "bonds_of_the_added_Ti": "O at 1.89, O at 1.99, O at 1.99, O at 2.04, O at 2.04 Å", "atoms_with_most_spin": [{"atom": "Ti105", "spin": 0.89}], "other_minima": [{"uncorrected_energy_over_this_in_hse06_ev": 0.4, "unpaired_electrons": 0}], "unpaired_electrons_tried_in_either_method": [0, 2], "starts": {"HSE06": 4, "r²SCAN": 11}, "largest_force_ev_per_angstrom": 0.039, "relaxed_positions_of_atoms_that_moved_over_0.15_angstrom": {"Ga24": [7.77, 9.22, 5.24], "O71": [8.46, 1.62, 0.72], "O82": [8.47, 0.39, 6.44]}}]}